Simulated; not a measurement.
{"formula": "Zr2IrZn6", "space_group": "P-3m1", "property": "Mössbauer parameters", "of": {"nucleus": "193Ir"}, "method": {"name": "r²SCAN", "program": "dft", "known_error": "These runs use's own PAW data, which differ from the ground state's."}, "notes": ["Spin–orbit coupling is left out, which can move the gradients at and beside Ir. In our tests it moved some heavy elements' by next to nothing, and Bi's in Bi₂Se₃ by over half."], "structure": {"cell": {"a": 5.43, "c": 5.57}, "sites": [["Zr", "2d", "1/3", "2/3", 0.1409], ["Ir", "1a", 0, 0, 0], ["Zn", "6i", 0.1791, 0.8209, 0.6689]], "relaxed_in": "r²SCAN", "starting_structure": "a calculated one from the Alexandria database"}, "values": {"sites": {"Ir": {"isomer_shift_mm_per_s": 0.11, "quadrupole_splitting_mm_per_s": 0.51, "Vzz_1e21_V_per_m2": 3.31, "asymmetry": 0, "Vzz_axis": "along c"}}}, "ground_state": {"method": "r²SCAN", "program": "dft", "energy_above_hull_meV_per_atom": 93, "magnetic_order": "none"}, "notes_on_the_results": {"notes": ["The parameters are for atoms at rest. Velocities are for the γ ray of 73 keV. The splitting has the sign of eQVzz, for the ground level's tabulated quadrupole moment Q of +751 mb (Stone, IAEA, INDC(NDS)-0833, 2021).", "By Löwdin's projections in the DFT code, Ir's d orbitals hold 8.36 electrons, and dxy + dx²−y² − (dxz + dyz)/2 − dz² is −0.12, with z along the axis of Vzz. These counts move charge from anions to cations, so they compare only between sites with like neighbours, and to about 0.03 electron. A positive imbalance makes Vzz more positive, but uneven p orbitals, which aren't counted, often outweigh it.", "The isomer shift is against Ir metal, from the density at the nucleus by a straight line that is fitted to the measured shifts of 7 sites. So few sites make the known error itself unsure, and five of them are complex ions, which we calculated in salts of our own choice."]}, "run_times": {"this_property": ["r²SCAN single point with electric field gradients (9 atoms, 15×15×15 k-mesh): 2.0 min on 4 vCPUs (Intel Xeon).", "r²SCAN single point with electric field gradients on a coarser k-mesh as a check (9 atoms, 1,440 k-points): 64 s on 4 vCPUs (Intel Xeon).", "r²SCAN single point (9 atoms, 9×9×9 k-mesh): 38 s on 4 vCPUs (Intel Xeon).", "Together these used 15 vCPU-minutes."]}}